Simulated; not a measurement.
{"formula": "C16H14CdN6S4", "space_group": "P-1", "property": "band gap under pressure", "method": {"name": "r²SCAN+rVV10, from cells of slightly less and more volume with the shape and atoms relaxed, at 0 K", "program": "dft", "known_error": "In our tests of r²SCAN on nine mostly stiff crystals without moments, the gap's dE/d ln V was on average 1.0 eV from the measured one and its dE/dP 7 meV per GPa, though a soft crystal's error per GPa can be many times that."}, "notes": ["Its molecules, chains or layers are only weakly bound to one another, so the modulus, and any slope per GPa, is rough.", "The remaining notes are on the crystal's structure and ground state.", "The gap in r²SCAN+rVV10 is typically 20 to 30% too narrow, by our tests."], "caution": "Some of these results are doubtful; see the notes after them.", "structure": {"cell": {"a": 5.803, "b": 9.196, "c": 10.673, "alpha": 105.42, "beta": 104.74, "gamma": 103.31}, "sites": [["Cd", "1a", 0, 0, 0], ["C", "2i", 0.0127, 0.4043, 0.7828], ["C", "2i", 0.046, 0.8998, 0.6955], ["C", "2i", 0.1072, 0.5047, 0.2755], ["C", "2i", 0.3649, 0.8097, 0.306], ["C", "2i", 0.3641, 0.5681, 0.3522], ["C", "2i", 0.4226, 0.7979, 0.9815], ["C", "2i", 0.4929, 0.7229, 0.3652], ["C", "2i", 0.504, 0.5239, 0.5761], ["N", "2i", 0.0418, 0.0352, 0.2264], ["N", "2i", 0.1182, 0.7444, 0.2348], ["N", "2i", 0.2712, 0.8532, 0.0089], ["H", "2i", 0.0307, 0.817, 0.197], ["H", "2i", 0, 0.3854, 0.2626], ["H", "2i", 0.2109, 0.4453, 0.843], ["H", "2i", 0.3112, 0.4982, 0.5773], ["H", "2i", 0.3075, 0.2237, 0.5765], ["H", "2i", 0.4505, 0.931, 0.3136], ["H", "2i", 0.4004, 0.3485, 0.3713], ["S", "2i", 0.1607, 0.8091, 0.5877], ["S", "2i", 0.3707, 0.2839, 0.0568]], "relaxed_in": "r²SCAN+rVV10", "starting_structure": "a measured one from the Crystallography Open Database"}, "values": {"gap_slope_with_pressure_meV_per_GPa": 63.5, "gap_slope_with_log_volume_eV": -0.96, "least_direct_gap_slope_with_log_volume_eV": -0.58, "hydrostatic_bulk_modulus_GPa": 15.1}, "ground_state": {"method": "r²SCAN+rVV10", "program": "dft", "energy_above_hull_meV_per_atom": 215, "band_gap_eV": 2.55, "magnetic_order": "none"}, "notes_on_the_results": {"notes": ["With 2% less and more volume (steps of 0.02 in ln V), and the shape and atoms relaxed, the pressure changes by +0.32 and −0.28 GPa, which is a bulk modulus of 15.1 GPa. Each 1% of volume changes a by 0.19%, b by 0.02% and c by 0.62%, and the angles too.", "The r²SCAN+rVV10 gap changes by +17 meV when squeezed and by −21 meV when stretched, so dE/d ln V is −0.96 eV and dE/dP is 63.5 meV per GPa.", "The least direct gap changes by +11 meV when squeezed and by −13 meV when stretched, so its dE/d ln V is −0.58 eV and its dE/dP is 38.6 meV per GPa.", "A slope of under 1 eV in the volume is within the method's error, so even its sign is unsure."]}, "run_times": {"this_property": ["r²SCAN+rVV10 relaxation in a fixed cell, 11 runs (41 atoms, 84 k-points): from 17 s (1 step) to 81 s (10 steps) on 16 vCPUs (AMD EPYC), summing to 9.4 min.", "r²SCAN+rVV10 single point with band energies, 3 runs (41 atoms, 24 k-points, bands at 82 k-points): 18 to 21 s each on 16 vCPUs (AMD EPYC), summing to 59 s.", "Together these used 2.8 vCPU-hours."]}}